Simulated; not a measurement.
{"formula": "CoPaUS4", "space_group": "P-1", "property": "magnetic ground state among collinear orders", "method": {"name": "r²SCAN", "program": "dft", "known_error": "On compounds of Ce, Yb and the actinides in our tests, it told rightly whether a magnet has a net moment or is an antiferromagnet in 29 of 41, and gave moments to 30 of 43 that have no magnetic order. Its competing phases and elements may have used any of our builds. Put on one zero, their energies agreed within 0.13 meV per atom in nine of ten, but about one magnetic run in fifty ended in another state."}, "notes": ["The moments are spins alone, and a site's is that within a sphere whose radius is about 0.4 of its atom's shortest bond.", "A label such as S1 counts that element's sites, in the structure's order.", "The values with spin–orbit coupling rest on a further run, with no atom moved and the spins started along c. All the others leave it out. A small change in an actinide's spin doesn't show that the coupling matters little.", "Few compounds of Pa have been made, so a missing competing phase is likelier than usual.", "A partly filled 5f shell has several states in r²SCAN, and a calculation can end in one that is up to 0.1 eV per atom above the lowest, with another gap and another ranking of the magnetic orders. An order of the 5f electrons can distort a crystal far more here than it really does: in our tests it strained a cubic one by 3.5%.", "The moments on protactinium and uranium are the spins alone, without the orbital moment, which opposes the spin and is usually as large or larger. The real moments on protactinium and uranium, and their order, may be quite different, or they may vanish.", "r²SCAN puts the filled 5f levels of protactinium and uranium too high and the empty ones too low, so the real gap may be much wider than r²SCAN's.", "r²SCAN puts the magnetic metals Cr, Fe and Co too low in energy beside many of their compounds, so this crystal's energy above the hull may be too high."], "caution": "Some of these results are doubtful; see the notes after them.", "structure": {"cell": {"a": 6.505, "b": 6.583, "c": 7.429, "alpha": 73.61, "beta": 89.79, "gamma": 78.53}, "sites": [["Co", "2i", 0.2475, 0.2586, 0.189], ["Pa", "2i", 0.3119, 0.7803, 0.0538], ["U", "2i", 0.3055, 0.7748, 0.559], ["S", "2i", 0.0218, 0.0277, 0.2333], ["S", "2i", 0.2732, 0.4699, 0.3743], ["S", "2i", 0.2775, 0.4602, 0.89], ["S", "2i", 0.4709, 0.0245, 0.7448]], "relaxed_in": "r²SCAN", "starting_structure": "a calculated one from the Alexandria database"}, "values": {"magnetic_order": "antiferromagnetic", "kind_of_order_is_decided_in_this_method": true, "net_moment_μB_per_formula_unit": 0.0, "site_moments_μB": {"Co": [1.67, -1.67], "Pa": [0.57, -0.57], "U": [2.38, -2.38], "S1": [0.05, -0.05]}, "with_spin_orbit": {"sizes_of_spin_moments_μB": {"Co": 1.65, "Pa": 0.46, "U": 2.23}}, "without_it_on_the_same_k_points": {"sizes_of_spin_moments_μB": {"Co": 1.67, "Pa": 0.57, "U": 2.38}}}, "ground_state": {"method": "r²SCAN", "program": "dft", "energy_above_hull_meV_per_atom": 88}, "notes_on_the_results": {"notes": ["By their coarse meshes of k-points, the list's energies can be several meV off.", "The crystal's relaxation began in space group P2_1/m with 14 atoms in the primitive cell, and didn't keep that symmetry.", "Spins are parallel out to 3.41 Å, and opposed in all of the Co–Pa pairs at 3.52 Å and in all of the Co–U pairs at 3.53 Å. The pairs that S bridges at over 140° are Co–S–U at 5.01 Å (168 to 172°), all parallel; Pa–S–U at 5.55 Å (171°), all opposed; and Pa–S–U at 5.74 Å (171°) and 5.78 Å (169°), all parallel.", "This is the lowest state found from 41 collinear starts. The list's distances and energies, per Co or Pa or U atom, are from rougher runs with fewer k-points, on one structure from earlier in the search, far from the final one. With the two compared states relaxed and with the full k-points, this state lies 11.2 meV per Co or Pa or U atom below the state that parallel spins led to. The order that is lowest in the list ends 11.2 meV per Co or Pa or U atom above this one. Some spins of a parallel start turned over by themselves, so there is no relaxed parallel state to compare with. The list leaves out further states, from −36 up.", "The state that parallel spins led to gains 72 meV per Co or Pa or U atom by a distortion that changes the crystal's symmetry, to which an opposed order led, and the comparison allows for that. Much of that gain may come from another filling of the f orbitals, and not from the atoms' moves.", "The ground state's band edges weren't searched for again with spin–orbit coupling, so its gap with that may be too wide."]}}